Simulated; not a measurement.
{"formula": "WMo2Te4Se2", "space_group": "P3m1", "property": "effective masses", "method": {"name": "r²SCAN+rVV10 without spin–orbit coupling or phonons, as the bare bands' conductivity masses, averaged over each edge's carriers at 300 K", "program": "The DFT code and BoltzTraP2 26.3.1", "known_error": "In our tests on two lead chalcogenides, of whose gaps spin–orbit coupling takes much, masses without it were about four times the measured ones or more."}, "notes": ["A carrier's mass is the harmonic mean over directions.", "The distance to the next band is the least at one k-point, among the states within 0.1 eV of the edge.", "Values are capped at 50 mₑ. A heavier mass is only rough, and the interpolation's noise can make it far too light.", "The remaining notes are on the crystal's structure and ground state.", "With spin–orbit coupling a gap in r²SCAN+rVV10 is usually too narrow, so it needn't be nearer the real one than the gap without."], "caution": "Some of these results are doubtful; see the notes after them.", "values": {"electron_mass_mₑ": 0.69, "electron_masses_by_direction_mₑ": {"in the ab plane": 0.46, "along c": "over 50"}, "electron_density_of_states_mass_mₑ": 1.5, "effective_density_of_conduction_states_at_300_K_per_cm3": 4.4e+19, "conduction_bottom_at": "H", "distance_to_the_next_conduction_band_eV": 0.9, "hole_mass_mₑ": 0.79, "hole_masses_by_direction_mₑ": {"in the ab plane": 0.53, "along c": "over 50"}, "hole_density_of_states_mass_mₑ": 1.5, "effective_density_of_valence_states_at_300_K_per_cm3": 4.5e+19, "valence_top_at": "H", "distance_to_the_next_valence_band_eV": 0.12}, "structure": {"cell": {"a": 3.457, "c": 21.456}, "sites": [["W", "1a", 0, 0, 0], ["Mo", "1a", 0, 0, 0.3676], ["Mo", "1b", "1/3", "2/3", 0.6838], ["Te", "1b", "1/3", "2/3", 0.0854], ["Te", "1b", "1/3", "2/3", 0.2825], ["Te", "1b", "1/3", "2/3", 0.4528], ["Te", "1b", "1/3", "2/3", 0.9146], ["Se", "1a", 0, 0, 0.6088], ["Se", "1a", 0, 0, 0.7589]], "relaxed_in": "r²SCAN+rVV10", "starting_structure": "a calculated one from the Alexandria database"}, "ground_state": {"method": "r²SCAN+rVV10", "program": "dft", "energy_above_hull_meV_per_atom": 66, "magnetic_order": "none"}, "notes_on_the_results": {"notes": ["Spin–orbit coupling, which is left out, takes much of HSE06's gap, so the real masses may be far from these, and even several times lighter.", "Electrons, whose edge lies at H: 0.46 mₑ in the ab plane and over 100000 along c, with a harmonic mean of 0.69. Their density-of-states mass, with all bands and valleys, is 1.45 mₑ. At the edge's own wavevector, the next band lies 0.96 eV higher. Among the states within 0.1 eV of the edge, that vertical distance falls to about 0.90 eV.", "Holes, whose edge lies at H: 0.53 mₑ in the ab plane and 130 along c, with a harmonic mean of 0.79. Their density-of-states mass, with all bands and valleys, is 1.47 mₑ. At the edge's own wavevector, the next band lies 0.17 eV lower. Among the states within 0.1 eV of the edge, that vertical distance falls to about 0.12 eV.", "Spin–orbit coupling may invert these bands, which would make these masses false.", "The remaining notes are on the crystal's structure and ground state.", "Another structure of this formula, one from the Materials Project in space group P3m1 too but with its atoms arranged differently, lies 24 meV per atom below the crystal.", "In r²SCAN+rVV10, a gap as narrow as this crystal's is often half the real one, or less."]}, "run_times": {"this_property": ["r²SCAN+rVV10 single point with band energies, 2 runs (9 atoms, 144 k-points): 14 s (bands at 1 k-point) and 18 s (bands at 38 k-points) on 4 vCPUs (AMD EPYC).", "r²SCAN+rVV10 single point with band energies, 4 runs (9 atoms, 144 k-points): from 9 s (bands at 80 k-points) to 29 s (bands at 320 k-points) on 16 vCPUs, summing to 77 s.", "BoltzTraP2, band interpolation and Boltzmann transport (9 atoms, 3 bands, 156 irreducible k-points): 5 s on 4 vCPUs (AMD EPYC).", "Together these used 23 vCPU-minutes."]}}